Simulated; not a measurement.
{"title": "Hf dissolved in Pd₂Si", "series": ["Guests in Pd₂Si, on the Pd site", "Guests in Pd₂Si, on the Si site", "Hf in silicides, on a metal's site", "Hf in silicides, on a non-metal's site"], "method": "Plane-wave PAW DFT in our DFT code, in a neutral periodic cell of the ideal crystal, of fixed size, at 0 K, with no zero-point energy or spin–orbit coupling. The learned potential PET-OMat-S 1.0 proposed starting structures, and gives none of the values. r²SCAN relaxed them with quicker settings: a 2×2×2 k-mesh, a smearing of 0.2 eV, coarser grids, larger cores for a host's late metals, and plane waves that fade out around 390 eV. r²SCAN's energies are single points at those structures, on a 6×6×5 mesh (interpolated from a coarser one) with that cutoff at 390 eV and a search for lower electronic and magnetic states, and are extrapolated from a smearing of 0.1 eV to none. PBEsol, RPBE and optB86b-vdW gave single points on the coarse mesh, with spin only where r²SCAN has moments and with those structures stretched to each one's own lattice, and take r²SCAN's correction for the mesh.", "definitions": "A solution energy is that of putting one guest atom in the crystal, and is positive where that costs energy. The guest comes from hexagonal close-packed Hf. A removed host atom goes to a reservoir at either of two limits. Each is where the host meets that pure element (face-centred cubic Pd; diamond-cubic Si) or, if that comes first, where the other element's vacancies cost nothing. Each method has its own limits, which are named as in r²SCAN. These are outer bounds, which ignore antisites, the host's other compounds and any that the guest would form. A relaxation volume is by how much the defect would swell the crystal at a fixed shape (which the bulk modulus also assumes), from the cell's pressure. The strain energy is roughly what that swelling would take off the solution energy, and hasn't been taken off. A route's highest saddle includes the making of any vacancy, and so is its activation energy in equilibrium, along its easiest direction. Routes and sites that aren't listed aren't compared, and may be lower.", "known_errors": "These solution energies haven't been checked against measurements. In compounds, activation energies were on average 51% off the measured ones, and 9 of 10 were too high. That misses our mark for the values. In tests, a final mesh 1.6 times as dense moved 9 solution energies by 0.03 eV on average (0.9% of their size, and 0.06 eV at most). Cells of twice the size moved 15 solution energies by 0.05 eV on average (1.4% of their size, and 0.19 eV at most). VASP in our DFT code's place moved 9 solution energies by 0.01 eV on average (0.3% of their size, and 0.03 eV at most).", "doubts": ["Some of these results are doubtful; see the notes after them."], "host": {"name": "Pd₂Si", "structure": "Fe₂P type", "space_group": "P-62m (189)", "r²SCAN lattice constants, Å": [6.468, 6.468, 3.505], "r²SCAN bulk modulus, GPa": 194, "supercell": "108 sites, at least 11.2 Å from their images", "formation energy, eV per atom": {"r²SCAN": -0.69, "PBEsol": -0.76, "RPBE": -0.66, "optB86b-vdW": -0.67}, "r²SCAN mean Bader charges, e": {"Pd": -0.39, "Si": 0.78}, "r²SCAN chemical potentials, in eV from the pure elements'": {"Pd-rich": {"Pd": 0.0, "Si": -2.08}, "Si-rich": {"Pd": -1.04, "Si": 0.0}}}, "sites": {"on the Pd site": {"solution energy, eV": {"against pure Pd": {"r²SCAN": -0.16, "PBEsol": -0.12, "RPBE": -0.17, "optB86b-vdW": -0.15}, "Pd-rich": {"r²SCAN": -0.16, "PBEsol": -0.12, "RPBE": -0.17, "optB86b-vdW": -0.15}, "Si-rich": {"r²SCAN": -1.19, "PBEsol": -1.27, "RPBE": -1.16, "optB86b-vdW": -1.16}}, "agreement": "r²SCAN, PBEsol, RPBE and optB86b-vdW put its value against pure Pd from -0.17 to -0.12 eV, a spread of 31% of r²SCAN's value.", "in r²SCAN": {"guest's nearest atoms' distances, Å": {"Pd": [2.78, 2.78, 2.92, 2.92, 2.92, 2.92, 3.14, 3.18, 3.28, 3.32, 3.49, 3.49], "Si": [2.81, 2.81, 2.82, 2.82, 2.86]}, "guest's Bader charge, e": 1.8, "guest's Bader volume, Å³": 12.8, "guest's moment, μB": 0.0, "relaxation volume, Å³": 6.5, "those distances in the perfect crystal, Å": {"Si": [2.41, 2.41, 2.45, 2.45], "Pd": [2.82, 2.82, 2.85, 2.85, 2.85, 2.85, 2.96, 2.96]}, "guest's distance from the site, Å": 0.49, "largest move of a host atom, Å": 1.97, "strain energy of the fixed cell, eV": 0.02, "atoms around the guest (x y z from it, Å)": "Pd 1.03 1.79 -1.87; Pd 1.03 1.79 1.87; Si -1.40 1.45 1.97; Si -1.40 1.45 -1.97; Si 1.96 -0.49 -1.97; Si 1.96 -0.49 1.97; Si -1.42 -2.48 0.00; Pd -2.19 -0.89 -1.71; Pd -2.19 -0.89 1.71; Pd 0.33 -2.34 1.71; Pd 0.34 -2.35 -1.71; Pd 2.99 0.95 0.00; Pd -0.66 3.11 0.00; Pd -3.08 1.13 0.00; Pd 2.53 -2.15 0.00; Pd -0.09 -0.16 -3.49; Pd -0.09 -0.16 3.49", "each Wyckoff site's energy over the lowest, with the quicker settings, eV": [["3f", 0.0], ["3g", 0.01]]}}, "on the Si site": {"solution energy, eV": {"against pure Si": {"r²SCAN": 0.28, "PBEsol": 0.6, "RPBE": 0.27, "optB86b-vdW": 0.29}, "Pd-rich": {"r²SCAN": -1.8, "PBEsol": -1.69, "RPBE": -1.71, "optB86b-vdW": -1.73}, "Si-rich": {"r²SCAN": 0.28, "PBEsol": 0.6, "RPBE": 0.27, "optB86b-vdW": 0.29}}, "agreement": "r²SCAN, PBEsol, RPBE and optB86b-vdW put its value against pure Si from 0.27 to 0.60 eV, a spread of 118% of r²SCAN's value.", "in r²SCAN": {"guest's nearest atoms' distances, Å": {"Pd": [2.57, 2.57, 2.57, 2.76, 2.76, 2.76, 2.77, 2.77, 2.77]}, "guest's Bader charge, e": 1.82, "guest's Bader volume, Å³": 12.3, "guest's moment, μB": 0.0, "relaxation volume, Å³": 10.7, "those distances in the perfect crystal, Å": {"Pd": [2.41, 2.41, 2.41, 2.65, 2.65, 2.65, 2.65, 2.65, 2.65]}, "guest's distance from the site, Å": 0.01, "largest move of a host atom, Å": 0.17, "strain energy of the fixed cell, eV": 0.05, "atoms around the guest (x y z from it, Å)": "Pd -2.53 -0.41 0.01; Pd 1.62 -1.99 0.01; Pd 0.92 2.40 0.01; Pd -1.38 1.65 -1.73; Pd -0.73 -2.03 -1.73; Pd -1.38 1.65 1.74; Pd 2.13 0.38 -1.73; Pd -0.73 -2.03 1.74; Pd 2.12 0.38 1.74; Si 0.00 0.00 -3.35; Si 0.00 0.00 3.37", "each Wyckoff site's energy over the lowest, with the quicker settings, eV": [["2c", 0.0], ["1b", 1.42]]}}}, "compared": {"Pd-rich": {"lowest of these sites": {"r²SCAN": "Si site", "PBEsol": "Si site", "RPBE": "Si site", "optB86b-vdW": "Si site"}, "each route's highest saddle over the guest on its lowest site, eV": {"by Pd vacancies": {"r²SCAN": 4.45, "PBEsol": 4.75, "RPBE": 4.14, "optB86b-vdW": 4.52}}}, "Si-rich": {"lowest of these sites": {"r²SCAN": "Pd site", "PBEsol": "Pd site", "RPBE": "Pd site", "optB86b-vdW": "Pd site"}, "each route's highest saddle over the guest on its lowest site, eV": {"by Pd vacancies": {"r²SCAN": 1.76, "PBEsol": 2.04, "RPBE": 1.61, "optB86b-vdW": 1.92}}}}, "notes_on_the_results": {"doubts": ["With the guest on the Pd site the whole cell distorts (its far half by 0.63 Å), so that energy may depend much on the cell's size.", "The route by Pd vacancies has doubts, which its own record lists."]}, "run_times": ["r²SCAN relaxation of the perfect supercell, in our DFT code (108 atoms): 83 s on 16 vCPUs (AMD EPYC).", "r²SCAN single points at the full cutoff, on the fine mesh with a search for lower electronic states, and on the coarse mesh, in our DFT code, 3 runs (108 atoms): 28 to 31 s each on one H100.", "single points in PBEsol, RPBE, optB86b-vdW, in our DFT code, 3 runs (108 atoms): 10 to 14 s each on one H100.", "relaxations of a reference crystal or molecule in each functional, in our DFT code, 8 runs (1 to 9 atoms): 5 to 43 s each on 8 vCPUs (AMD EPYC, Intel Xeon).", "a search for single sites' forms with the learned potential PET-OMat-S 1.0, which only proposes structures, 2 runs (108 atoms): 106 to 158 s each on 4 vCPUs (Intel Xeon).", "r²SCAN relaxations of one site, in our DFT code, 2 runs (108 atoms): 164 to 731 s each on 8 vCPUs (AMD EPYC 9755)."]}